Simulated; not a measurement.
{"formula": "Ca5MgTe6", "space_group": "C2/m", "property": "point defect", "of": {"defect": "F on Te's site", "site": ["Te", "4i", 0.2592, 0, 0.7438]}, "method": {"name": "r²SCAN+rVV10 supercell at one k-point, searched from several starting structures in PBEsol, corrected for its size, and set against HSE06's band edges", "program": "VASP 6.6.1, with our DFT code for the band edges and the permittivity, and pydefect 0.10.1 for the correction"}, "notes": ["Charges from +1 to −1 were calculated, in a supercell of 48 atoms whose images lie 11.8 Å apart. There, at one mean-value k-point, away from Γ, VASP relaxed 13 defect structures with PBEsol, and then, with r²SCAN+rVV10, the best at each charge that the defect held. A relaxation stops, often at its first step in the second functional, once it is predicted to gain under 4 meV more in the first or 8 meV in the second, and that gain is counted. One that runs out of steps may have up to 50 meV left. The size correction (after Kumagai and Oba) uses a static permittivity of 13.2 to 13.5 by axis. Of two sites it is on the one that is lowest at a charge of +1, by 0.08 eV in PBEsol. Its other charges were started only there, and on another site its levels may differ.", "F₂ is taken as no richer than at 1000 K and 1 bar, and all else is at 0 K.", "The remaining notes are on the crystal's structure and ground state.", "The gap in r²SCAN+rVV10 is typically 20 to 30% too narrow, by our tests.", "With spin–orbit coupling a gap in r²SCAN+rVV10 is usually too narrow, so it needn't be nearer the real one than the gap without."], "caution": "Some of these results are doubtful; see the notes after them.", "values": {"host_band_gap_eV": 2.37, "stable_charges": [1, 0, -1], "transition_levels": [{"charges": "+1/0", "above_valence_band_eV": 2.1, "below_conduction_band_eV": 0.28}, {"charges": "0/-1", "above_valence_band_eV": 2.17, "below_conduction_band_eV": 0.21}], "formation_energy_with_fermi_level_at_valence_band_top_eV": {"+1": 0.31, "0": 2.4, "-1": 4.57}, "formation_energy_with_fermi_level_in_mid_gap_eV": 1.49, "growth_for_these_energies": {"favours_the_defect": "most", "chemical_potentials_from_elements_at_0_K_eV": {"F": -5.81, "Te": -2.06}, "in_equilibrium_with": ["the phases into which the crystal would decompose, in its place", "elemental Mg", "solid MgTe from the Materials Project", "solid MgF₂ from the Materials Project"]}, "unpaired_electrons": {"+1": 0, "0": 1, "-1": 0}, "capture_of_a_carrier": {"charge_before": 0, "captures": "hole", "zero_phonon_line_eV": 2.1, "relaxation_energy_eV": 0.71, "mean_phonon_energy_meV": 23, "huang_rhys_factor": 31.5, "classical_barrier_to_nonradiative_capture_eV": 0.68, "emission_peak_if_radiative_eV": 1.39, "emission_width_at_300_K_eV": 0.46}}, "structure": {"cell": {"a": 7.693, "b": 13.328, "c": 7.691, "beta": 109.49}, "sites": [["Ca", "2a", 0, 0, 0], ["Ca", "4g", 0, 0.3307, 0], ["Ca", "4h", 0, 0.166, 0.5], ["Mg", "2d", 0, 0.5, 0.5], ["Te", "4i", 0.2592, 0, 0.7438], ["Te", "8j", 0.2425, 0.3384, 0.7435]], "relaxed_in": "r²SCAN+rVV10", "starting_structure": "a calculated one from the Alexandria database"}, "ground_state": {"method": "r²SCAN+rVV10", "program": "our DFT code", "energy_above_hull_meV_per_atom": 21, "magnetic_order": "none"}, "repeats": [{"of": "the study of a defect", "report": ["With r²SCAN+rVV10, our DFT code recomputed the charge states that are stable or nearly so, on VASP's structures, with its own PAW files and elemental energies. The conditions of growth, the permittivity and HSE06's shift of the band edges weren't recomputed. Our DFT code's orbitals weren't examined, so VASP's runs decide which states count, and which of them move with a band edge. VASP's values are in brackets. Counting from the valence-band top, it has (+1/0) at 2.11 eV (2.10 eV); (0/−1) at 2.18 eV (2.17 eV). The defect's formation energy in mid-gap is 1.55 eV (1.49 eV), and its emission peaks at 1.40 eV (1.39 eV). The band is 0.46 eV wide (0.46 eV) at 300 K, but that keeps the phonons' energy from VASP's forces. The light is that of the transition that was picked from VASP's levels, and its relaxation is 0.71 eV (0.71 eV)."], "run_times": {"this_calculation": ["Our DFT code, r²SCAN+rVV10 single point, 5 runs (48 atoms, 1 k-point): from 36 s to 80 s (spin-polarised) on 4 vCPUs (Intel Xeon), summing to 4.0 min.", "pydefect, finite-size charge corrections, 3 runs: 2 to 3 s each on 4 vCPUs (Intel Xeon), summing to 7 s.", "Our DFT code, r²SCAN+rVV10 single point with band energies (12 atoms, 4×4×4 k-mesh, bands at 4 k-points): 23 s on 4 vCPUs (Intel Xeon).", "Our DFT code, r²SCAN+rVV10 single point with band energies (12 atoms, 4×4×4 k-mesh, bands at 26 k-points): 16 s on 16 vCPUs (Intel Xeon).", "Together these used 22 vCPU-minutes."]}}], "notes_on_the_results": {"notes": ["Aligned by the mean electrostatic potential, HSE06's valence-band top lies 0.24 eV below r²SCAN+rVV10's, and its conduction-band bottom 0.17 eV above r²SCAN+rVV10's, whose gap is 1.96 eV with the supercell's settings. These values leave out spin–orbit coupling, which narrows the ground state's gap by 0.27 eV. Unless it is said below, a deep level stays put while those edges move, so its depth changes by that edge's shift.", "At a charge of +1, it has 3 Ca at 2.35 to 2.39 Å, where Te had 1 Mg at 3.04 Å and 5 Ca at 3.15 to 3.24 Å (of which 2 Ca are now 4.15 to 4.24 Å away and 1 Mg is now 4.37 Å away), and lies 1.2 Å off the site. At a charge of 0, with one unpaired electron and 62% of the atoms' spin on one Mg, two Ca, one F and two Te, it has 3 Ca at 2.31 to 2.33 Å, where Te had 1 Mg at 3.04 Å and 5 Ca at 3.15 to 3.24 Å (of which 2 Ca are now 4.10 to 4.17 Å away and 1 Mg is now 4.14 Å away), and lies 1.4 Å off the site. At a charge of −1, it has 3 Ca at 2.27 to 2.31 Å, where Te had 1 Mg at 3.04 Å and 5 Ca at 3.15 to 3.24 Å (of which 2 Ca are now 4.17 to 4.28 Å away and 1 Mg is now 3.49 Å away), and lies 1.6 Å off the site, and one Mg atom has moved 1.0 Å towards the defect's site.", "These energies put the crystal 21 meV per atom above its competing phases of other formulas, which is within the functional's error, so it is taken as level with them, which narrows the chemical potentials' range or fixes them.", "At a charge of 0 the defect can capture a hole from the valence-band top, which frees 2.10 eV. The atoms then move, by 4.8 amu^½ Å in mass-weighted distance, and give 0.71 eV to phonons, so the emission peaks at 1.39 eV. Of that relaxation, 0.18 eV is the correction for the cell's size, mostly for the ions' polarisation beyond it. The motion and its forces are only those within the cell. By the forces that set off that motion, the phonons' mean energy is 23 meV, and so the Huang–Rhys factor is 31. That makes the band 0.30 eV wide at half its height in the cold, and 0.46 eV at 300 K. The two states' parabolas cross 0.68 eV up, which is the classical barrier to capture without light. Any error in HSE06's gap passes into these energies. Stiff modes rule the phonons' mean energy, so the Huang–Rhys factor is a lower bound. In our tests in GaN, this method's emission peaks were 0.15 to 0.9 eV too low.", "The charge 0 is stable by only 0.04 eV, which is within this method's error, so it may not be stable at all. Only the nearest neighbours are listed, so longer bonds may be left out."], "on_the_method": {"known_error": "Twenty donors' levels were 0.15 eV from measured ones on average, but the seven deeper than 0.1 eV were 0.4 off and the worst 1.4; formation energies were 0.5 eV off for Schottky and Frenkel pairs, nearly all in halides, and a like calculation of neutral oxygen vacancies was 0.8 eV off."}}, "run_times": {"this_property": ["Our DFT code, r²SCAN single point, 2 runs (12 atoms): 12 s (3×3×3 k-mesh) and 20 s (5×5×5 k-mesh) on 4 vCPUs (AMD EPYC).", "Our DFT code, r²SCAN single point with band energies (12 atoms, 3×3×3 k-mesh, bands at 73 k-points): 13 s on 16 vCPUs (AMD EPYC).", "Our DFT code, r²SCAN single point with band energies, 2 runs (12 atoms, 3×3×3 k-mesh): 17 s (bands at 23 k-points) and 18 s (bands at 32 k-points) on 4 vCPUs (AMD EPYC).", "Our DFT code, HSE06 single point with band energies, 2 runs (12 atoms, 3×3×3 k-mesh): 82 s (bands at 1 k-point) and 2.7 min (bands at 3 k-points) on 16 vCPUs (AMD EPYC).", "Our DFT code, r²SCAN single point with band energies (12 atoms, 4×4×4 k-mesh, bands at 4 k-points): 11 s on 4 vCPUs (AMD EPYC).", "Our DFT code, r²SCAN DFPT Γ-point phonons, permittivity and Born charges with their ground state (12 atoms, 36 k-points, further k-points of its own for the field's response): 73 s on 16 vCPUs (AMD EPYC).", "pydefect, finite-size charge corrections, 13 runs: 2 to 3 s each on 4 vCPUs (AMD EPYC), summing to 29 s.", "Its runs, timed or not, include those on the perfect crystal, and any on an element, but not those behind its hull of competing phases."]}}